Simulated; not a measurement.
{"formula": "CaCo2GeAs", "space_group": "I4mm", "property": "electric field gradients and quadrupole couplings", "method": {"name": "r²SCAN", "program": "dft", "known_error": "In our tests on 74 crystals, none a known magnet or with a U, 83 quadrupole couplings lay typically 10% from the measured ones, but small ones can be far off, and in four salts with nearly degenerate d orbitals Fe's Mössbauer splittings were mostly 1.6 to 3 times too large."}, "notes": ["The gradients are for atoms at rest. Vzz is the tensor's principal value of largest size. A coupling is the size of eQVzz/h, for the isotope's tabulated quadrupole moment Q (Stone, IAEA, INDC(NDS)-0833, 2021).", "The gradients are those of the magnetic state, whose order, uneven filling of the orbitals or slight distortion can give a site a gradient or an asymmetry that the structure's symmetry forbids. Where it makes a site's atoms differ, the largest is given. An NQR line leaves out the hyperfine field of that order, which would split it.", "The remaining notes are on the crystal's structure and ground state.", "r²SCAN puts the magnetic metals Cr, Fe and Co too low in energy beside many of their compounds, so one that has been made can seem unstable, most of all where that element is among its competing phases.", "r²SCAN can give a metal moments that are too large, or that the real one lacks, and can choose the wrong order."], "caution": "Some of these results are doubtful; see the notes after them.", "values": {"sites": {"Ca": {"Vzz_1e21_V_per_m2": -1.25, "asymmetry": 0.27, "isotope": "43Ca", "quadrupole_coupling_size_MHz": 1.23, "highest_NQR_line_MHz": 0.262}, "Co": {"Vzz_1e21_V_per_m2": -2.58, "asymmetry": 0.56, "isotope": "59Co", "quadrupole_coupling_size_MHz": 26.2, "highest_NQR_line_MHz": 5.43}, "Ge": {"Vzz_1e21_V_per_m2": 11.3, "asymmetry": 0.12, "isotope": "73Ge", "quadrupole_coupling_size_MHz": 53.6, "highest_NQR_line_MHz": 8.92}, "As": {"Vzz_1e21_V_per_m2": 10.1, "asymmetry": 0.04, "Vzz_axis": "along c", "isotope": "75As", "quadrupole_coupling_size_MHz": 76.0, "highest_NQR_line_MHz": 38.0}}}, "structure": {"cell": {"a": 3.982, "c": 10.182}, "sites": [["Ca", "2a", 0, 0, 0], ["Co", "4b", 0, 0.5, 0.2485], ["Ge", "2a", 0, 0, 0.3655], ["As", "2a", 0, 0, 0.6324]], "relaxed_in": "r²SCAN", "starting_structure": "a calculated one from the Open Quantum Materials Database"}, "ground_state": {"method": "r²SCAN", "program": "dft", "energy_above_hull_meV_per_atom": 48, "magnetic_order": "antiferromagnetic"}, "notes_on_the_results": {"notes": ["By Löwdin's projections, As's p orbital along the axis of Vzz holds 1.16 electrons, and the two across it 1.33 each on average. These counts move charge from anions to cations, so they compare only between sites with like neighbours, and to about 0.03 electron. In our tests an imbalance of under 0.2 electron followed the gradient poorly.", "At Ca, Co and Ge, a coarser mesh of k-points may change the gradient by up to a quarter, or by 0.04 × 10²¹ V/m² where it is small.", "The remaining notes are on the crystal's structure and ground state.", "In its magnetic order, a distortion strains the crystal by up to 1.3%, which is averaged out in the structure that is given."]}, "run_times": {"this_property": ["r²SCAN single point with electric field gradients, 2 runs (10 atoms, spin-polarised): 99 s (1,152 k-points) and 3.2 min (2,430 k-points) on 16 vCPUs (AMD EPYC).", "r²SCAN single point (10 atoms, 600 k-points, spin-polarised): 75 s on 16 vCPUs (AMD EPYC).", "Together these used 98 vCPU-minutes."]}}